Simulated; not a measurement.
{"kind": "a ferroelectric domain wall in a random alloy", "material": "Al₀.₈₃₃Y₀.₁₆₇N", "phase": "wurtzite (P6₃mc), whose non-polar parent has flat hexagonal layers. That phase is assumed, and needn't be the stable one, nor switch in practice", "condition": "on its own relaxed lattice", "wall": "180° wall on (21-30), an IDB* with a kink every 2½ cells, whose step moves those kinks", "method": "Plane-wave PAW DFT at 0 K, with no applied field and no zero-point energy, in the DFT code, whose builds are named with the runs below. The main method is r²SCAN+rVV10, on whose forces the structures were relaxed. The periodic cell has 216 sites and two walls, and is 28 Å long. It holds one random arrangement (number 3), with the guests spread evenly over the planes, and its lattice is the single domain's, relaxed in the host's shape. The wall's energy is the mean of four walls, from two cells in which the domains have changed places, so that the alloy's local preference for either domain cancels. One wall was then put at four places, 1.1 Å apart, which climbing elastic bands join. The learned potential PET-MAD proposed starts and steps. It relaxed 6 shaken copies of each single domain, 11 of each place of the wall and several starting paths for each band, and DFT tried the lowest. A copy of a single domain in which a row had reversed wasn't counted, though in a rich alloy one can be lower. The values in r²SCAN, PBEsol, LDA and HSE06 are single points on the main method's structures, stretched as each one's lattice of the pure host is, which tend to agree better than separate relaxations would. In a rich alloy the pure host's stretch leaves the other methods under stress. The DFT code's energies are on a shifted 2×2×1 k-mesh, at a cutoff of 540 eV (510 in HSE06). Its search for lower electronic states was on for each of those points, which were closed shells, without spin. Each step reverses only two columns, so its barrier goes by the few cations in those, and no mean is given.", "numerical_checks": "One arrangement in a small cell is only a sample. Along one series of AlScN the wall's energy strayed from a smooth trend by up to about 20%. Barriers hold only for the cell that is named, since in AlN eight lone defects' effects on one changed by 100% of their mean size, on average, in a cell of twice the area.", "series": ["The 180° wall on (21-30), an IDB* with a kink every 2½ cells, whose step moves those kinks, in AlN alloyed with Y, in arrangement 3, changing the share of its Al that is replaced", "The 180° wall on (21-30), an IDB* with a kink every 2½ cells, whose step moves those kinks, in AlN with about 17% of its Al replaced, in arrangement 3, changing the guests"], "lab_check": "No measured barrier or binding energy was found, nor any directly measured wall energy, so those are unchecked. The main method met five of six marks on walls' structure and gap, which were set beforehand. At GaN's (10-10) wall one domain's Ga layers lie 7.5 pm along c from the other's N layers, against a measured 8 ± 1 (7% less), and the wall expands by 4.7 pm, against 0 ± 4, which is the miss (1.7% of the planes' spacing; Labat et al., doi:10.1021/acsnano.5b03857). That plane is lower than (11-20), as is seen. The gap there is unchanged within 0.4%, where luminescence suggests a fall of 0.55% (arXiv:1607.04036). That met its mark only barely, so small changes of a gap shouldn't be trusted. In GaN with 31% Sc, the steps between facing columns are 2% larger for the metals, and 15% smaller for N, than those imaged in a film that its authors modelled at that share (arXiv:2312.08645).", "wall_energy_mJ_per_m2": {"r²SCAN+rVV10": 229, "r²SCAN": 220, "PBEsol": 217, "LDA": 228, "HSE06": 215}, "agreement": "The methods agree on the sign of the wall's energy, and span 6% of the largest value.", "frame": "The wall lies in the xy plane, with the domain A above it and B below, and a step moves it upwards, so that B grows. From the non-polar parent, A's cations are shifted against its anions towards +x, and B's towards −x, and at a 90° wall both towards +z as well. A row is a line of atoms along x.", "steps": [{"band": 1, "cations_in_the_rows_that_reverse": {"Al": 4}, "barrier_upwards_and_downwards_eV": {"r²SCAN+rVV10": [0.878, 0.829], "r²SCAN": [0.886, 0.819], "PBEsol": [0.791, 0.759], "LDA": [0.821, 0.796], "HSE06": [0.861, 0.813]}}, {"band": 2, "cations_in_the_rows_that_reverse": {"Al": 3, "Y": 1}, "barrier_upwards_and_downwards_eV": {"r²SCAN+rVV10": [0.697, 0.767], "r²SCAN": [0.687, 0.773], "PBEsol": [0.61, 0.696], "LDA": [0.639, 0.708], "HSE06": [0.664, 0.762]}}, {"band": 3, "cations_in_the_rows_that_reverse": {"Y": 1, "Al": 3}, "barrier_upwards_and_downwards_eV": {"r²SCAN+rVV10": [0.961, 0.791], "r²SCAN": [0.966, 0.785], "PBEsol": [0.874, 0.698], "LDA": [0.895, 0.726], "HSE06": [0.957, 0.768]}}], "in_r²SCAN+rVV10": {"lattice_Å": {"a": 3.222, "c": 5.086}, "shift_between_the_domains_as_a_share_of_the_pure_host's": 0.988, "wall's_area_in_the_cell_Å2": 86.7, "pure_host's_wall_energy_mJ_per_m2": 292, "bonds_and_charges": {"about": "An ion's neighbours are the counter-ions within 1.27 times the mean of its three shortest bonds.", "in_a_single_domain": {"Y": {"ions_by_number_of_neighbours": {"4": 15, "5": 3}, "shortest_mean_longest_bond_Å": [2.114, 2.217, 2.715], "least_and_most_Bader_charge": [1.94, 2.0]}, "N": {"least_and_most_Bader_charge": [-2.5, -2.18]}, "Al": {"ions_by_number_of_neighbours": {"4": 90}, "shortest_mean_longest_bond_Å": [1.812, 1.913, 2.042], "least_and_most_Bader_charge": [2.48, 2.5]}}, "within_2.9_Å_of_the_walls": {"Y": {"ions_by_number_of_neighbours": {"4": 8, "5": 1}, "shortest_mean_longest_bond_Å": [2.132, 2.21, 2.631], "least_and_most_Bader_charge": [1.96, 1.99]}, "N": {"least_and_most_Bader_charge": [-2.51, -2.19]}, "Al": {"ions_by_number_of_neighbours": {"4": 39}, "shortest_mean_longest_bond_Å": [1.793, 1.912, 2.064], "least_and_most_Bader_charge": [2.48, 2.5]}}}}, "gap_on_the_k-mesh,_which_misses_Γ,_in_a_single_domain_and_with_the_walls_eV": {"r²SCAN+rVV10": [4.25, 3.73], "HSE06": [5.06, 4.57]}, "structure_in_r²SCAN+rVV10": {"about": "The atoms within 2.9 Å of the plane where the domains were joined, in Å.", "cell": [[10.172, 0.0, 0.0], [0.0, 8.526, 0.0], [-0.062, 3.086, 28.585]], "atoms": ["Y -0.257 2.450 -2.857", "Al 4.643 2.520 -2.880", "N 7.696 2.514 -2.561", "Al 2.203 4.407 -2.583", "N 0.339 4.484 -2.448", "Al 7.203 4.298 -2.310", "N 5.285 4.301 -2.484", "Al -0.404 7.893 -1.824", "N 2.903 7.657 -1.915", "Al 4.769 7.825 -1.818", "N 7.799 7.966 -1.741", "Y 2.470 1.151 -1.353", "N 0.185 1.042 -1.301", "Al 7.161 1.228 -1.351", "N 5.099 1.213 -1.437", "Al -0.403 4.936 -0.787", "N 2.840 4.981 -0.951", "Al 4.701 4.920 -0.762", "N 7.842 4.937 -0.635", "Al 2.201 6.643 -0.515", "N 0.276 6.634 -0.632", "Al 7.228 6.706 -0.354", "N 5.327 6.691 -0.391", "Al 0.171 1.816 0.386", "N 2.023 1.616 0.721", "Al 5.324 1.904 0.415", "N 7.203 1.900 0.405", "Y 2.519 3.702 0.803", "N -0.229 3.695 0.741", "Al 7.901 3.651 0.767", "N 4.821 3.687 0.707", "Y 0.091 7.345 1.400", "N 2.411 7.220 1.406", "Al 5.325 7.299 1.449", "N 7.313 7.323 1.484", "Al 2.924 0.517 1.860", "N -0.663 0.819 1.620", "Al 7.708 0.679 1.769", "N 4.829 0.610 1.763", "Al 0.163 4.318 2.632", "N 2.057 4.346 2.798", "Al 5.359 4.285 2.424", "N 7.259 4.272 2.452", "Al 2.794 6.068 2.893", "Al 7.815 6.054 2.871", "N 4.746 6.079 2.841"]}, "run_times": ["r²SCAN+rVV10 relaxation of the unit cell, with starts or steps proposed by the learned potential PET-MAD, and its Berry phases (4 atoms): 26 s on 8 vCPUs (AMD EPYC).", "r²SCAN+rVV10 relaxations and elastic bands of a clean wall in the DFT code, with starts or steps proposed by the learned potential PET-MAD (108 atoms): 710 s on 8 vCPUs (AMD EPYC).", "r²SCAN+rVV10 single points, with a search for lower electronic states (108 atoms): 142 s on 8 vCPUs (AMD EPYC).", "r²SCAN+rVV10 relaxations of the alloy's two single domains, in the DFT code, with starts or steps proposed by the learned potential PET-MAD (216 atoms): 327 s on 16 vCPUs (Intel Xeon).", "r²SCAN+rVV10 relaxations of the alloy with the wall at one place, in the DFT code, with starts or steps proposed by the learned potential PET-MAD, 5 runs (216 atoms): 170 to 457 s each on 16 vCPUs (AMD EPYC, Intel Xeon).", "r²SCAN+rVV10 elastic bands of one step of the wall, in the DFT code, with starts or steps proposed by the learned potential PET-MAD, 3 runs (216 atoms): 1,056 to 3,466 s each on 16 vCPUs (AMD EPYC, Intel Xeon).", "r²SCAN+rVV10 single points, with a search for lower electronic states (216 atoms): 1,048 s on 16 vCPUs (AMD EPYC).", "r²SCAN relaxation of the unit cell, with starts or steps proposed by the learned potential PET-MAD, and its Berry phases (4 atoms): 22 s on 8 vCPUs (AMD EPYC).", "r²SCAN single points, with a search for lower electronic states (216 atoms): 1,705 s on 16 vCPUs (AMD EPYC 9755).", "PBEsol relaxation of the unit cell, with starts or steps proposed by the learned potential PET-MAD, and its Berry phases (4 atoms): 20 s on 8 vCPUs (AMD EPYC).", "PBEsol single points, with a search for lower electronic states (216 atoms): 284 s on 16 vCPUs (Intel Xeon).", "LDA relaxation of the unit cell, with starts or steps proposed by the learned potential PET-MAD, and its Berry phases (4 atoms): 17 s on 8 vCPUs (AMD EPYC).", "LDA single points, with a search for lower electronic states (216 atoms): 312 s on 16 vCPUs (Intel Xeon).", "HSE06 relaxation of the unit cell, with starts or steps proposed by the learned potential PET-MAD (4 atoms): 19 s on 8 vCPUs (AMD EPYC).", "HSE06 single points, with a search for lower electronic states (216 atoms): 6,203 s on 16 vCPUs (AMD EPYC)."]}